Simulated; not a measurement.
{"formula": "Pb2Cl3F", "space_group": "C2/m", "property": "effective masses", "method": {"name": "r²SCAN+rVV10 without spin–orbit coupling or phonons, as the bare bands' conductivity masses, averaged over each edge's carriers at 300 K", "program": "The DFT code and BoltzTraP2 26.3.1", "known_error": "Without spin–orbit coupling, masses in compounds of Tl, Pb, Bi, Po or At can be far off, and in our tests on two lead chalcogenides were about four times the measured ones or more."}, "notes": ["A carrier's mass is the harmonic mean over directions.", "The distance to the next band is the least at one k-point, among the states within 0.1 eV of the edge.", "Spin–orbit coupling on its heavy atoms can change the masses markedly.", "Coordinates of k are in the reciprocal axes of the conventional cell.", "The remaining notes are on the crystal's structure and ground state.", "Without spin–orbit coupling, the gap in r²SCAN+rVV10 of a halide of Tl or Pb is typically about 10% too narrow.", "With spin–orbit coupling a gap in r²SCAN+rVV10 is usually too narrow, so it needn't be nearer the real one than the gap without."], "values": {"electron_mass_mₑ": 0.8, "electron_masses_by_direction_mₑ": {"at 4° from a": 0.43, "along b": 0.93, "at 4° from the normal to the ab plane": 3.0}, "electron_density_of_states_mass_mₑ": 0.95, "effective_density_of_conduction_states_at_300_K_per_cm3": 2.3e+19, "conduction_bottom_at": "zone-boundary point k = (1, 0, −0.5)", "distance_to_the_next_conduction_band_eV": 0.56, "hole_mass_mₑ": 2.6, "hole_masses_by_direction_mₑ": {"at 3° from c": 1.5, "along b": 3.0, "at 3° from the normal to the bc plane": 6.4}, "hole_density_of_states_mass_mₑ": 4.3, "effective_density_of_valence_states_at_300_K_per_cm3": 2.2e+20, "valence_top_at": "near k = (0, 0.25, 0)", "distance_to_the_next_valence_band_eV": 0.04}, "structure": {"cell": {"a": 15.805, "b": 4.272, "c": 10.472, "beta": 114.34}, "sites": [["Pb", "4i", 0.1051, 0, 0.4332], ["Pb", "4i", 0.3634, 0, 0.1785], ["Cl", "4i", 0.1559, 0, 1.0093], ["Cl", "4i", 0.2775, 0, 0.3833], ["Cl", "4i", 0.4447, 0, 0.7698], ["F", "4i", 0.0664, 0, 0.6492]], "relaxed_in": "r²SCAN+rVV10", "starting_structure": "a calculated one from the Alexandria database"}, "ground_state": {"method": "r²SCAN+rVV10", "program": "dft", "energy_above_hull_meV_per_atom": 100, "magnetic_order": "none"}, "run_times": {"this_property": ["r²SCAN+rVV10 single point with band energies, 5 runs (12 atoms, 36 k-points): from 9 s (bands at 58 k-points) to 21 s (bands at 320 k-points) on 16 vCPUs (Intel Xeon), summing to 74 s.", "BoltzTraP2, band interpolation and Boltzmann transport (12 atoms, 5 bands, 557 irreducible k-points): 6 s on 4 vCPUs (AMD EPYC).", "Together these used 20 vCPU-minutes."]}}